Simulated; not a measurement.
{"fragment": "CH2NH", "formula": "CH3N", "face": "Mo(321)", "about": "Part of a network of reactions for the thermal atomic layer deposition of Mo on itself. The slab was cut from the crystal at rev-vdW-DF2's lattice (a = 3.149 Å), and is 8.2 Å thick, with its lowest 45% of atoms held. It has narrow (110) terraces, between close-packed steps. In rev-vdW-DF2's tests of this slab with Cl, CO and an adatom, a finer k-mesh than the energies' moved an energy of adsorption by up to 0.02 eV (0.9%), a wider cell (where the site was the same) by 0.010 eV (0.5%), and more held layers by 0.007 eV (0.4%), where the percentages are of those energies' mean size.", "method": "Plane-wave PAW DFT. rev-vdW-DF2 made the structures and vibrations, from starts that learned potentials proposed, and r²SCAN+rVV10, optB88-vdW and RPBE are single points on those structures. optB88-vdW is close kin to rev-vdW-DF2, so their agreement shows little, and RPBE has no dispersion, so it binds large fragments too weakly. A star marks what is adsorbed. Each fragment is alone in its cell on a clean face, where a film that grows is crowded and rough. Energies are electronic, with no zero-point energy unless they say so. The slab is Mo66, with its lowest 30 atoms held, in a cell of 1.11 nm² by 25 Å, with a dipole correction. Its k-mesh is 2×2 shifted for structures and 3×3 for energies, which are extrapolated from a Gaussian smearing of 0.2 eV. Each energy had a search for lower electronic states. rev-vdW-DF2's also tested for a magnet, and the other methods have spin only where it found one. Free molecules and solids were relaxed in rev-vdW-DF2 too, in cells and meshes of their own, and each method has one cutoff for them and the slab. Atoms count as bonded within 1.22 times the sum of their covalent radii plus 0.1 Å, and hollows of different stacking aren't told apart. Wavenumbers are with the slab held still, so by the reduced mass the stretch of a bond to one of its atoms is too low, by up to about half where that atom is much the lighter.", "search": "The learned potential PET-MAD relaxed 40 starts, which were made by docking it at random sites. It then tried 16 changes to the lowest. Another learned potential relaxed 96 more starts. DFT relaxed 5 of the proposed structures.", "known_errors": ["Against 9 binding energies of H, O and small molecules on Ru, Rh and Ir, derived from measurements, the mean absolute error was 0.33 eV (29% of the mean size) in rev-vdW-DF2, 0.49 (43%) in r²SCAN+rVV10, 0.33 (29%) in optB88-vdW and 0.29 (25%) in RPBE. In rev-vdW-DF2, all of them were too strong. RPBE's error is mostly that of NH₃ and two alkanes, which it binds too weakly or not at all. In rev-vdW-DF2, 7 differences between them of over 0.2 eV (0.61 on average) were 25% off, and 100% had the right sign. So rev-vdW-DF2 missed our pass mark (0.2 eV and 25%, with differences under 50% off and 85% right in sign). Trends between faces are barely tested. No measured case had a halogen, a precursor or a large ligand, or was on Mo or a compound.", "A random 75 early fragments were searched again, about three times as hard and from another seed. In rev-vdW-DF2 that found a state over 0.1 eV lower (3% of a mean formation energy) in 6 of them, by at most 0.8 eV. The larger ones among them had had about 50 to 65 starts on PET-MAD, where later ones have 112."], "adsorption_energy_eV": {"reaction": "CH2NH(g) → CH2NH*", "rev-vdW-DF2": -2.68, "r²SCAN+rVV10": -2.97, "optB88-vdW": -2.58, "RPBE": -1.85, "range": "1.12 eV, 44% of their mean size (0.39 eV without RPBE)", "signs": "agree"}, "formation_energy_eV": {"reaction": "CH4(g) + NH3(g) → CH2NH* + 2 H2(g)", "rev-vdW-DF2": -0.27, "r²SCAN+rVV10": -0.28, "optB88-vdW": -0.23, "RPBE": 0.61, "range": "0.89 eV, 256% of their mean size (0.05 eV without RPBE)", "signs": "differ, but only by RPBE's"}, "desorption": {"about": "Whole, by detailed balance with an ideal gas, assuming that every collision sticks with no barrier, on 15 sites a nm². It may react sooner. The adsorbate's atoms vibrate harmonically on a rigid slab, with imaginary modes and those under 50 cm⁻¹ raised to that, which understates the entropy of what is loosely bound.", "°C": [200, 300, 400], "rev-vdW-DF2_zero_point_change_on_adsorbing_eV": 0.01, "free_energy_of_adsorption_at_10_Pa_eV": {"rev-vdW-DF2": [-1.39, -1.12, -0.86], "r²SCAN+rVV10": [-1.68, -1.41, -1.15], "optB88-vdW": [-1.29, -1.03, -0.76], "RPBE": [-0.57, -0.3, -0.03]}, "log10_rate_constant_per_s": {"rev-vdW-DF2": [-10.7, -5.7, -2.3], "r²SCAN+rVV10": [-13.7, -8.3, -4.5], "optB88-vdW": [-9.6, -4.9, -1.6], "RPBE": [-1.9, 1.5, 3.8], "range": [11.8, 9.8, 8.3], "range_without_RPBE": [4.1, 3.4, 2.9]}}, "in_rev-vdW-DF2": {"bonded": "C to 3 Mo; H to 1 Mo; N to 2 Mo", "bonds_to_the_slab_Å": {"C1–Mo(s)": [2.32, 2.5, 2.56], "H3–Mo(s)": [2.11], "N4–Mo(s)": [2.12, 2.19]}, "own_bonds_Å": {"C1–H2": 1.1, "C1–H3": 1.15, "C1–N4": 1.46, "N4–H5": 1.03}, "bader_charge_e": -0.88, "bader_charges_e": {"C1": -0.1, "H2": 0.04, "H3": -0.01, "N4": -1.17, "H5": 0.36}, "work_function_eV": {"clean": 4.45, "with_it": 4.04}, "d_band_centre_of_the_bonded_atoms_when_clean_eV": -0.18, "largest_move_of_a_slab_atom_Å": 0.11, "wavenumbers_cm-1": "171 236 334 377 492 523 632 915 1018 1063 1199 1376 2476 2939 3342", "poses_and_their_eV_above_it_on_the_structures_mesh": [["C to 3 Mo; H to 1 Mo; N to 2 Mo", 0.0], ["C to 2 Mo; N to 2 Mo", 0.04], ["C to 3 Mo; H to 1 Mo; N to 2 Mo", 0.22], ["C to 3 Mo; H to 1 Mo; N to 3 Mo", 0.37], ["C to 2 Mo; H to 1 Mo; N to 3 Mo", 0.41]], "structure_Å": "C1 0.00 0.00 1.27; H2 0.29 -0.80 1.96; H3 -1.14 0.03 1.32; N4 0.58 1.31 1.55; H5 0.81 1.49 2.54; Mo(s) -1.08 0.40 -0.75; Mo(s) 0.93 -1.41 -0.66; Mo(s) 1.97 0.88 0.02; Mo(s) -0.08 2.81 0.10"}, "run_times": ["a search for a fragment's poses with the learned potential PET-MAD (71 atoms): 92 s on 16 vCPUs (AMD EPYC).", "relaxations with a learned potential, and not DFT (71 atoms): 13 s on one shared H100.", "rev-vdW-DF2 relaxation of a slab, 6 runs (66 to 71 atoms): 29 to 430 s each on 16 vCPUs (AMD EPYC, Intel Xeon).", "rev-vdW-DF2 single point on a slab, with a search for lower electronic states, 4 runs (66 to 71 atoms): 16 to 2,214 s each on 16 vCPUs (AMD EPYC, Intel Xeon).", "r²SCAN+rVV10 single point on a slab, with a search for lower electronic states, 2 runs (66 to 71 atoms): 117 to 154 s each on 16 vCPUs (AMD EPYC).", "optB88-vdW single point on a slab, with a search for lower electronic states, 2 runs (66 to 71 atoms): 36 to 111 s each on 16 vCPUs (AMD EPYC, Intel Xeon).", "RPBE single point on a slab, with a search for lower electronic states, 2 runs (66 to 71 atoms): 34 to 43 s each on 16 vCPUs (AMD EPYC).", "rev-vdW-DF2 force constants of an adsorbate by finite differences in the DFT code (71 atoms): 1,812 s on 16 vCPUs (Intel Xeon)."]}